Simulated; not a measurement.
{"formula": "C11H9BrN4S", "space_group": "Pc", "property": "Bader charges", "method": {"name": "r²SCAN+rVV10, with Bader's analysis of the density", "program": "our DFT code", "known_error": "In our tests on over 100 crystals, our DFT code's and VASP's mean charges of an element differed by 0.01 e in the median, and by about 0.3 e at most, in perchlorates, where our DFT code's match a calculation with all the electrons."}, "notes": ["Sites are numbered by element in the order of the structure's list, and are given only where an element's atoms differ by 0.05 e or more.", "A Bader charge is not an oxidation state: in a salt it's usually smaller, and in an alloy it also counts how the atoms share the space.", "Our own script averages the atoms' charges, and gives any maximum of the density on a bond between two like atoms of a non-metal or metalloid to those atoms.", "The remaining notes are on the crystal's structure and ground state.", "In a crystal of molecules, the gap in r²SCAN+rVV10 was typically 35 to 45% narrower than by G₀W₀ in our tests."], "structure": {"cell": {"a": 3.936, "b": 13.285, "c": 10.775, "beta": 98.58}, "sites": [["C", "2a", 0, 0.0741, 0], ["C", "2a", 0.0654, 0.365, 0.5129], ["C", "2a", 0.1418, 0.401, 0.635], ["C", "2a", 0.1658, 0.2174, 0.089], ["C", "2a", 0.164, 0.2698, 0.4801], ["C", "2a", 0.203, 0.3267, 0.1098], ["C", "2a", 0.3272, 0.341, 0.7255], ["C", "2a", 0.3504, 0.21, 0.5723], ["C", "2a", 0.439, 0.2449, 0.6955], ["C", "2a", 0.6561, 0.1853, 0.7916], ["C", "2a", 0.7661, 0.0812, 0.7613], ["H", "2a", -0.0491, 0.3618, 0.1061], ["H", "2a", 0.0563, 0.4748, 0.6593], ["H", "2a", 0.1002, 0.2412, 0.3853], ["H", "2a", 0.3542, 0.34, 0.2014], ["H", "2a", 0.329, 0.3623, 0.0373], ["H", "2a", 0.3866, 0.368, 0.8209], ["H", "2a", 0.4257, 0.1358, 0.5452], ["H", "2a", 0.5871, 0.0462, 0.6868], ["H", "2a", 1.0195, 0.0826, 0.7315], ["N", "2a", 0.2009, 0.0539, 0.1051], ["N", "2a", 0.3077, 0.1451, 0.1611], ["N", "2a", 0.7619, 0.2306, 0.8967], ["N", "2a", 0.9704, 0.1765, 0.9848], ["S", "2a", 0.7763, 0.0061, 0.3916], ["Br", "2a", 0.8222, 0.4513, 0.39]], "relaxed_in": "r²SCAN+rVV10", "starting_structure": "a measured one from the Crystallography Open Database"}, "values": {"mean_charges_e": {"C": 0.21, "H": 0.08, "N": -0.81, "S": 0.27, "Br": -0.1}, "charges_of_unlike_sites_e": {"C1": 0.85, "C2": -0.12, "C3": 0.01, "C4": 1.06, "C5": 0.03, "C6": 0.01, "C7": -0.02, "C8": -0.03, "C9": -0.01, "C10": 0.67, "C11": -0.13, "H1": 0.04, "H2": 0.07, "H3": 0.11, "H4": 0.06, "H5": 0.05, "H6": 0.08, "H7": 0.09, "H8": 0.15, "H9": 0.1, "N1": -0.78, "N2": -0.77, "N3": -0.77, "N4": -0.93}, "mean_basin_volumes_Å3": {"C": 9.6, "H": 6.1, "N": 13.7, "S": 25.6, "Br": 35.7}}, "ground_state": {"method": "r²SCAN+rVV10", "program": "our DFT code", "energy_above_hull_meV_per_atom": 324, "magnetic_order": "none"}, "run_times": {"this_property": ["Our DFT code, r²SCAN+rVV10 single point with Bader charges (52 atoms, 90 k-points): 57 s on 16 vCPUs (Intel Xeon)."]}}